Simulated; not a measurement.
{"formula": "CaPd", "space_group": "Pnma", "property": "orbital make-up of the electronic states", "method": {"name": "r²SCAN, with Löwdin's projections of the states", "program": "our DFT code", "known_error": "In our tests on 61 crystals, our DFT code and VASP agreed within 0.05 eV on a centre and 1 point on a share nine times in ten, but another choice of orbitals often changes a share by 10 to 60% of itself, and typically moves a centre by 0.1 eV, or by 0.3 for an early metal's d and 0.7 for a metal's p."}, "notes": ["Our DFT code projects the states on free atoms' orbitals, made orthogonal by Löwdin's method, and our own script averages over energy, so counts and shares are approximate.", "A shell's centre is the mean energy of the middle 80% of its filled states, over all its element's atoms, and its marks are the means around their 10% and 90% points. Its count includes its share of the bonds, so a formally empty shell has one too.", "Energies are from the Fermi level, and states are counted down to −12 eV. A shell may have gaps between its marks, so its centre is a mean and needn't be a level. Weight in a distant band can pull a mark far out, and the centre too.", "Densities of states are of both spins, and are converged to about 5%, except beside narrow peaks and in dips. Those at the Fermi level are averaged over about 0.1 eV, so beside a steep edge they take in its tail.", "The empty d shell of Ca is projected on for the shares, and not for the counts.", "The d shell of Ca is wide enough to take in part of the neighbours' states, so its weight at the Fermi level can be too high."], "caution": "Some of these results are doubtful; see the notes after them.", "values": {"filled_shells": {"Pd 4d": {"electrons_per_atom": 9.7, "centre_eV": -2.51, "lower_mark_eV": -3.4, "upper_mark_eV": -1.5}}, "states_at_the_fermi_level_per_eV_per_atom": 0.32, "mean_states_per_eV_per_atom_in_ranges_from_the_fermi_level": {"−1.5 to 0 eV": 0.6, "−0.3 to 0 eV": 0.45, "0 to 0.3 eV": 0.22, "0 to 1.5 eV": 0.39}, "shares_at_the_fermi_level_percent": {"Ca 3d": 41, "Pd 4d": 14, "the rest": 45}, "states_at_the_fermi_level_per_eV_per_atom_of_its_element": {"Ca 3d": 0.26, "Pd 4d": 0.09}}, "structure": {"cell": {"a": 7.378, "b": 4.395, "c": 5.719}, "sites": [["Ca", "4c", 0.1821, 0.25, 0.1346], ["Pd", "4c", 0.0352, 0.25, 0.6378]], "relaxed_in": "r²SCAN", "starting_structure": "a calculated one from the Alexandria database"}, "ground_state": {"method": "r²SCAN", "program": "our DFT code", "energy_above_hull_meV_per_atom": 0, "magnetic_order": "none"}, "notes_on_the_results": {"notes": ["Within 1.5 eV of the Fermi level the density of states, per eV and atom and averaged over about 0.1 eV, is highest (1.84) at −1.45 eV. Within 1.5 eV of the Fermi level it is lowest (0.21) at +0.10 eV.", "The rest of the states lies in shells that aren't named, such as most elements' outer s, or in no orbital, as between the atoms. At the Fermi level it is so large that the named shells are a poor description. Most metals' empty p shells aren't projected on, so their neighbours' counts and shares take in part of that weight."]}, "run_times": {"this_property": ["Our DFT code, r²SCAN single point with density of states, 2 runs (8 atoms, 240 k-points, 1,620-point k-mesh for the density of states): 14 to 45 s each on 16 vCPUs.", "Of these, the runs added for the analysis of the shells (methods run: r²SCAN) used 3.7 vCPU-minutes.", "Of these, the runs added for the analysis of the Fermi level (methods run: r²SCAN) used 12 vCPU-minutes.", "A calculation may also rest on runs that weren't added for it."]}}